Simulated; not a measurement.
{"material": "amorphous SiO₂/largely crystalline HfO₂ with an oxide layer of Gd", "family": "dipole layers between amorphous silica and largely crystalline hafnia", "design": {"dopant": "Gd", "codopant": null, "share": 50}, "added_cations_1e14_per_cm2": {"Gd": 7.26}, "method": "Learned potentials made this structure. NEP89 quenched the two films, and PET-MAD relaxed them, and then, with every mass set to 25 u, melted the middle of the stack at 5000 K, held it at 3200 K for 4.5 ps, cooled it to 1400 K in 9 ps and then to 100 K, and relaxed it. r²SCAN in VASP at 420 eV (PAW, Γ point, dipole correction) then relaxed it for up to 12 steps, towards 0.12 eV/Å. Atoms tagged 0 stayed where the potentials put them, and those tagged 2 moved as one body. A threshold shift is the vacuum step of a blank, which is the same stack with a layer of HfO₂, less this stack's. The learned potential is poor for open 4f shells, so it melted Y in place of Gd, and only the DFT relaxation tells the two apart. There Gd is trivalent, with its 4f electrons held in the core, so their levels are left out of the gap. Our DFT code has no PAW file of Eu, Gd or Yb with 4f in the core, so VASP calculated these cells. The undoped ones are our DFT code's.", "check_against_measurements": "This method missed its check: for six elements, differences between mean shifts were 0.32 V off, where 0.25 was allowed and predicting no change gives 0.44. That supports a large change's direction, and not its size. The other quantities are unchecked. Measured with Gd alone, in other stacks: about −0.35 V from a cap of unknown dose, though +0.11 V without the gate's silicon overlayer (Caraveo-Frescas et al., Applied Physics Letters, 2012).", "limits": "There is no silicon channel, gate metal or fixed charge, and the layer was put at the interface by hand. The potentials have no explicit long-range electrostatics. PET-MAD's energies favour large dipoles more than r²SCAN's do, so it probably exaggerates differences between layers. The slab's free faces can set its gap. The melt's height is fixed by an assumed volume for each oxide, which the added thickness mostly repeats.", "note": "This is one small glass. Its step scatters from glass to glass by 0.6 to 1.2 V, depending on the layer, so only the mean of many is a prediction. A state's shares are of its weight inside VASP's PAW spheres, and another division would give other shares.", "zero_of_the_shifts": "The blank only adds HfO₂ to HfO₂, which should shift nothing, yet its vacuum step lies 0.26 ± 0.05 V from that of the stack with no layer, for an unknown cause. So the zero of these shifts is unsure by about that much, and those from the blank were mostly more negative than the measured ones.", "threshold_shift_of_all_cells_V": {"mean": -0.396, "standard_error": 0.07, "cells": 127, "mean_from_the_stack_with_no_layer": -0.132}, "r2SCAN": {"vacuum_step_hafnia_less_silica_eV": -0.726, "slab_gap_eV": 4.482, "highest_filled_state_shares": {"Si": 0.0, "O": 0.88, "Hf": 0.05, "Gd": 0.07}, "lowest_empty_state_shares": {"Si": 0.0, "O": 0.15, "Hf": 0.85, "Gd": 0.01}, "threshold_shift_V": -1.053, "largest_force_left_eV_per_angstrom": 0.383, "dopants": {"Gd": {"effective_coordination_number": 5.53, "oxygen_bond_angstrom": 2.316, "share_of_its_oxygens_on_Si": 0.3, "share_of_its_oxygens_on_Hf": 0.59}}, "Si_O_Si_bridges": 45, "oxygens_on_one_Si": 6, "O_O_bonds": 0}, "structure_from_the_learned_potentials": {"cell_angstrom": [10.5, 10.5, 29.0], "elements": "Si O O Si O O O O O O O O O O Si O O O O Si O Si O Si O O O Si O O Si O Si Si O O O O O Si O O Si Si Si Si Si O O O O O O Si Si O O O Si Si Si Si O O O O O O Si Si O O O O O Hf O O Hf Hf O O O Hf Hf O Hf O Hf O O Hf O O O O O O O O O O Hf Hf O Hf O Hf Hf Hf O O Hf O O O O O O O O Hf O O O O O O Hf O O Hf O Hf Hf O Hf O Hf Hf Hf O O O Gd Gd Gd Gd O O O Gd O Gd Gd O O Gd O O O O O O", "tags": "01100000110010110111111101010010011001101110101111100110110000110000011012222112121222122211122222122121112111112111221112112121122211112221212211111111111111111111", "positions_angstrom": [[5.218, 5.362, 7.872], [1.02, 6.163, 11.422], [7.988, 3.788, 8.988], [4.324, 3.213, 5.983], [1.137, 1.319, 5.799], [6.629, 0.207, 6.001], [0.399, 10.289, 7.953], [4.559, 6.758, 7.313], [1.932, 5.344, 9.084], [2.693, 3.486, 12.918], [2.836, 3.386, 5.341], [2.194, 7.564, 6.529], [1.04, 8.042, 9.594], [7.838, 1.337, 8.118], [1.584, 3.712, 9.093], [9.285, 5.872, 10.015], [4.456, 1.588, 6.112], [9.177, 9.206, 9.828], [5.607, 7.031, 11.842], [10.249, 0.965, 13.056], [5.37, 5.637, 9.472], [4.641, 9.572, 9.199], [4.216, 10.41, 10.464], [6.521, 2.394, 11.53], [0.028, 6.51, 5.38], [9.701, 10.189, 12.197], [10.154, 7.907, 7.534], [9.867, 6.083, 11.544], [5.563, 3.87, 5.107], [4.366, 4.037, 7.406], [2.128, 2.397, 11.87], [4.326, 9.26, 6.16], [7.028, 4.199, 5.809], [9.32, 4.675, 8.931], [9.358, 7.573, 11.964], [3.38, 8.829, 8.525], [7.637, 2.713, 6.017], [5.57, 8.309, 9.632], [9.004, 1.7, 13.8], [1.472, 2.885, 6.077], [3.352, 7.008, 10.52], [7.293, 9.114, 11.899], [6.077, 8.346, 12.69], [0.607, 7.782, 6.211], [1.816, 6.677, 10.09], [0.201, 0.11, 6.332], [8.879, 9.029, 11.452], [6.56, 3.544, 12.642], [0.582, 1.997, 12.12], [0.592, 0.353, 14.317], [4.785, 9.455, 12.842], [1.792, 2.91, 7.669], [9.182, 0.542, 6.02], [4.965, 6.953, 10.35], [7.482, 2.315, 9.365], [9.522, 5.233, 7.43], [5.946, 2.562, 9.971], [2.312, 2.919, 10.325], [10.381, 8.952, 8.766], [7.81, 1.194, 6.517], [5.103, 0.162, 6.553], [3.623, 8.076, 7.099], [10.491, 3.641, 9.354], [7.97, 1.849, 10.895], [5.194, 0.178, 8.161], [0.514, 9.245, 5.496], [6.644, 5.122, 7.104], [0.252, 3.848, 5.604], [9.777, 5.136, 5.843], [4.342, 0.279, 11.995], [9.505, 4.951, 12.583], [8.309, 4.967, 5.121], [0.05, 1.852, 19.451], [5.484, 8.52, 22.068], [5.486, 5.801, 21.884], [1.988, 7.055, 23.466], [1.987, 5.802, 21.884], [10.196, 5.004, 15.406], [8.971, 5.646, 19.793], [5.482, 1.8, 23.457], [7.466, 7.0, 19.84], [3.733, 0.507, 23.822], [3.773, 9.971, 20.161], [7.234, 9.638, 22.354], [0.235, 4.392, 22.372], [1.982, 3.275, 22.075], [3.801, 8.714, 18.345], [7.231, 2.947, 23.892], [8.981, 1.8, 23.46], [8.984, 3.278, 22.079], [7.105, 9.938, 20.304], [3.671, 3.49, 18.561], [7.412, 1.636, 19.076], [7.234, 8.202, 23.888], [1.978, 0.551, 21.871], [8.988, 5.806, 21.89], [8.981, 0.553, 21.871], [1.986, 8.522, 22.068], [1.993, 4.739, 18.163], [0.232, 2.946, 23.893], [5.483, 0.549, 21.87], [1.404, 2.921, 15.678], [3.734, 4.39, 22.364], [1.964, 0.874, 19.653], [0.206, 4.597, 20.26], [5.684, 5.734, 19.762], [3.736, 8.203, 23.887], [1.69, 5.926, 19.715], [6.949, 2.11, 17.012], [8.972, 6.294, 16.355], [10.397, 7.053, 19.409], [5.138, 7.577, 19.28], [5.485, 7.054, 23.467], [2.187, 7.583, 18.691], [8.855, 9.491, 18.462], [3.699, 2.069, 20.082], [7.231, 0.505, 23.827], [3.738, 5.758, 23.839], [6.427, 3.239, 15.486], [2.217, 2.145, 18.017], [3.733, 4.86, 20.188], [3.735, 9.638, 22.35], [7.238, 4.502, 20.257], [9.049, 4.997, 17.898], [7.235, 5.758, 23.844], [10.196, 7.875, 16.561], [8.985, 8.524, 22.076], [0.386, 9.88, 20.124], [9.017, 0.591, 19.749], [5.485, 3.274, 22.072], [0.242, 5.759, 23.847], [1.981, 1.8, 23.459], [5.145, 2.167, 18.03], [5.437, 0.846, 19.7], [7.04, 8.561, 18.677], [4.311, 8.127, 16.477], [0.236, 9.64, 22.352], [0.23, 0.505, 23.827], [8.987, 7.057, 23.472], [0.4, 8.818, 18.184], [7.234, 4.392, 22.369], [4.09, 1.002, 15.118], [3.732, 2.948, 23.888], [0.239, 8.203, 23.886], [0.207, 3.317, 17.57], [5.543, 6.135, 15.943], [9.225, 0.266, 15.664], [8.373, 3.891, 14.107], [7.54, 5.654, 15.126], [5.164, 4.96, 17.968], [7.243, 7.405, 17.067], [5.333, 9.729, 15.404], [5.529, 9.964, 18.144], [2.043, 0.92, 16.015], [1.728, 4.63, 14.555], [2.311, 10.063, 18.039], [5.535, 1.34, 12.329], [4.732, 2.983, 14.165], [0.22, 0.093, 17.077], [2.96, 1.033, 12.292], [8.926, 2.271, 16.664], [6.28, 8.053, 14.246], [3.913, 4.86, 15.033], [7.054, 0.375, 16.061]]}, "structure_after_r2SCAN": {"cell_angstrom": [10.5, 10.5, 29.0], "elements": "Si O O Si O O O O O O O O O O Si O O O O Si O Si O Si O O O Si O O Si O Si Si O O O O O Si O O Si Si Si Si Si O O O O O O Si Si O O O Si Si Si Si O O O O O O Si Si O O O O O Hf O O Hf Hf O O O Hf Hf O Hf O Hf O O Hf O O O O O O O O O O Hf Hf O Hf O Hf Hf Hf O O Hf O O O O O O O O Hf O O O O O O Hf O O Hf O Hf Hf O Hf O Hf Hf Hf O O O Gd Gd Gd Gd O O O Gd O Gd Gd O O Gd O O O O O O", "tags": "01100000110010110111111101010010011001101110101111100110110000110000011012222112121222122211122222122121112111112111221112112121122211112221212211111111111111111111", "positions_angstrom": [[5.218, 5.362, 7.872], [1.056, 6.233, 11.448], [7.982, 3.802, 8.973], [4.324, 3.213, 5.983], [1.137, 1.319, 5.799], [6.629, 0.207, 6.001], [0.399, 10.289, 7.953], [4.559, 6.758, 7.313], [1.909, 5.354, 9.096], [2.565, 3.565, 12.758], [2.836, 3.386, 5.341], [2.194, 7.564, 6.529], [1.042, 8.055, 9.591], [7.838, 1.337, 8.118], [1.575, 3.714, 9.074], [9.307, 5.824, 10.078], [4.456, 1.588, 6.112], [9.141, 9.184, 9.777], [5.598, 7.074, 11.845], [10.077, 1.056, 12.957], [5.386, 5.658, 9.469], [4.621, 9.597, 9.198], [4.138, 10.49, 10.396], [6.482, 2.44, 11.484], [0.028, 6.51, 5.38], [9.65, 10.235, 12.105], [10.154, 7.907, 7.534], [9.902, 6.139, 11.58], [5.563, 3.87, 5.107], [4.366, 4.037, 7.406], [2.014, 2.413, 11.794], [4.326, 9.26, 6.16], [7.028, 4.199, 5.809], [9.321, 4.674, 8.936], [9.343, 7.618, 11.939], [3.38, 8.829, 8.525], [7.637, 2.713, 6.017], [5.559, 8.349, 9.648], [8.802, 1.774, 13.628], [1.472, 2.885, 6.077], [3.363, 7.017, 10.504], [7.252, 9.164, 11.825], [6.017, 8.452, 12.634], [0.607, 7.782, 6.211], [1.83, 6.7, 10.085], [0.201, 0.11, 6.332], [8.834, 9.061, 11.401], [6.534, 3.642, 12.538], [0.46, 2.043, 12.007], [0.408, 0.503, 14.256], [4.712, 9.54, 12.727], [1.792, 2.91, 7.669], [9.182, 0.542, 6.02], [4.974, 6.974, 10.346], [7.466, 2.329, 9.342], [9.522, 5.233, 7.43], [5.926, 2.609, 9.91], [2.3, 2.872, 10.25], [10.381, 8.952, 8.766], [7.81, 1.194, 6.517], [5.103, 0.162, 6.553], [3.623, 8.076, 7.099], [10.484, 3.628, 9.33], [7.92, 1.844, 10.866], [5.194, 0.178, 8.161], [0.514, 9.245, 5.496], [6.644, 5.122, 7.104], [0.252, 3.848, 5.604], [9.777, 5.136, 5.843], [4.242, 0.372, 11.925], [9.71, 5.08, 12.747], [8.309, 4.967, 5.121], [-0.098, 2.411, 19.369], [5.228, 9.065, 21.761], [5.229, 6.346, 21.576], [1.731, 7.601, 23.158], [1.73, 6.347, 21.576], [10.36, 5.674, 15.562], [8.692, 6.116, 19.49], [5.226, 2.345, 23.15], [7.208, 7.482, 19.578], [3.476, 1.052, 23.514], [3.539, 10.493, 19.837], [6.977, 10.183, 22.046], [-0.022, 4.938, 22.064], [1.725, 3.82, 21.768], [3.539, 9.156, 18.07], [6.974, 3.492, 23.584], [8.725, 2.345, 23.152], [8.728, 3.824, 21.771], [6.825, 10.492, 19.991], [3.458, 3.96, 18.311], [7.31, 2.14, 18.717], [6.977, 8.747, 23.58], [1.721, 1.097, 21.563], [8.732, 6.352, 21.582], [8.724, 1.098, 21.563], [1.73, 9.067, 21.76], [1.818, 5.202, 17.899], [-0.025, 3.492, 23.585], [5.226, 1.094, 21.562], [1.102, 3.277, 15.281], [3.478, 4.935, 22.056], [1.698, 1.404, 19.354], [-0.056, 5.15, 19.973], [5.43, 6.241, 19.496], [3.479, 8.749, 23.579], [1.467, 6.368, 19.419], [6.785, 2.634, 16.791], [8.869, 6.84, 16.175], [10.099, 7.49, 18.901], [4.89, 8.072, 19.026], [5.228, 7.599, 23.159], [1.931, 8.087, 18.552], [8.605, 9.917, 18.246], [3.432, 2.565, 19.811], [6.974, 1.051, 23.519], [3.481, 6.304, 23.531], [6.142, 3.888, 15.374], [2.03, 2.619, 17.705], [3.476, 5.364, 19.911], [3.479, 10.184, 22.042], [6.975, 5.004, 19.973], [8.666, 5.448, 17.63], [6.979, 6.304, 23.536], [9.879, 8.691, 16.227], [8.729, 9.07, 21.768], [0.143, 10.361, 19.85], [8.876, 1.117, 19.416], [5.228, 3.819, 21.765], [-0.014, 6.305, 23.54], [1.724, 2.345, 23.151], [4.956, 2.635, 17.813], [5.163, 1.294, 19.404], [6.789, 9.042, 18.443], [4.026, 8.498, 16.261], [-0.02, 10.186, 22.044], [-0.027, 1.05, 23.52], [8.731, 7.602, 23.165], [0.16, 9.295, 18.009], [6.977, 4.938, 22.062], [3.937, 1.345, 14.938], [3.476, 3.493, 23.58], [-0.017, 8.748, 23.578], [0.01, 3.842, 17.188], [5.463, 6.373, 15.683], [9.023, 0.361, 15.62], [8.245, 4.029, 14.143], [7.621, 6.051, 14.912], [4.94, 5.408, 17.735], [7.069, 7.942, 16.814], [5.224, 10.063, 15.291], [5.258, 10.404, 17.818], [1.862, 1.309, 15.801], [1.508, 5.054, 14.168], [2.005, 10.475, 17.729], [5.42, 1.447, 12.252], [4.554, 3.302, 13.959], [-0.181, 0.882, 17.197], [2.824, 1.044, 12.234], [8.656, 2.966, 16.159], [6.172, 8.24, 14.198], [3.724, 5.249, 14.684], [6.87, 0.89, 15.89]]}, "run_times": ["melt and quench of 2 cells with the learned potential PET-MAD, 64 runs (164 atoms): 2,354 to 4,982 s each on 4 vCPUs (AMD EPYC, Intel Xeon).", "r²SCAN relaxation in VASP, 128 runs (164 atoms): 1,077 to 14,718 s each on 16 vCPUs (AMD EPYC, Intel Xeon).", "HSE06 single point in VASP, 4 runs (164 atoms): 1,086 to 1,858 s each on 16 vCPUs (AMD EPYC)."]}